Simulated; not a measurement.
{"formula": "BaAl2O(BO3)2", "space_group": "R32", "property": "point defect", "of": {"defect": "Si on B's site"}, "method": {"name": "DD-RSH-CAM supercell at one k-point, with the atoms held where r²SCAN left them after a search in PBEsol, and corrected for its size", "program": "VASP 6.6.1, with our DFT code for the band gap and the permittivities, and pydefect 0.10.1 for the correction", "known_error": "Seventeen donors' levels were 0.19 eV from measured ones on average, but the six deeper than 0.1 eV were 0.4 off and the worst 1.7."}, "notes": ["Charges from +1 to −1 were calculated, in a supercell of 48 atoms whose images lie 10.0 Å apart. There, at one mean-value k-point, away from Γ, VASP relaxed ten defect structures with PBEsol, and then, with r²SCAN, the best at each charge that the defect held. A relaxation stops, often at its first step in the second functional, once it is predicted to gain under 4 meV more in the first or 8 meV in the second, and that gain is counted. One that runs out of steps may have up to 50 meV left. The size correction (after Kumagai and Oba) uses a static permittivity of 4.9 to 6.2 by axis.", "Only the nearest neighbours are listed, so longer bonds may be left out.", "In our tests on nine oxides of Zn, Cd or main-group metals, DD-RSH-CAM's gap was always wider than the measured one, by 0.7 eV on average. So this gap may be too wide, and levels may lie nearer one edge or both than is given.", "The remaining notes are on the crystal's structure and ground state.", "The gap in r²SCAN is typically 20 to 30% too narrow, by our tests."], "caution": "Some of these results are doubtful; see the notes after them.", "structure": {"cell": {"a": 5.022, "c": 24.519}, "sites": [["Ba", "3a", 0, 0, 0], ["Al", "6c", 0, 0, 0.4315], ["B", "6c", 0, 0, 0.2632], ["O", "3b", 0, 0, 0.5], ["O", "18f", 0.0269, 0.5748, 0.9328]], "relaxed_in": "r²SCAN", "starting_structure": "a calculated one from the Materials Project"}, "values": {"host_band_gap_eV": 9.25, "stable_charges": [1, 0, -1], "transition_levels": [{"charges": "+1/0", "above_valence_band_eV": 5.32, "below_conduction_band_eV": 3.92}, {"charges": "0/-1", "above_valence_band_eV": 6.87, "below_conduction_band_eV": 2.38}]}, "ground_state": {"method": "r²SCAN", "program": "our DFT code", "energy_above_hull_meV_per_atom": 18, "magnetic_order": "none"}, "notes_on_the_results": {"notes": ["VASP then ran DD-RSH-CAM on three of the defect's structures and on the perfect cell, with the atoms held. Those are the states that were stable in r²SCAN or might become so, and the hybrid hasn't tested any other charge. The valence-band top is the perfect cell's highest level, moved by r²SCAN's step from its k-point to the true top, and the gap of 9.2 eV is DD-RSH-CAM's by our DFT code. DD-RSH-CAM's share of exact exchange falls from 100% at short range to 42% at long range, which is the inverse of the crystal's electronic permittivity, and is half way between at 0.4 Å.", "As the Fermi level rises through the gap, the defect's charge goes from +1 to 0, then −1. (+1/0) lies 5.32 eV above the valence-band top and 3.92 eV below the conduction-band bottom. (0/−1) lies 6.87 eV above the valence-band top and 2.38 eV below the conduction-band bottom.", "Counting from the valence-band top, the study from r²SCAN's energies, in HSE06's gap of 6.4 eV, has (+1/0) at 3.21 eV; (0/−1) at 4.57 eV. That puts (+1/0) 3.17 eV and (0/−1) 1.82 eV below HSE06's conduction-band bottom.", "At a charge of +1, it has 3 O at 1.56 Å, where B had 3 O at 1.37 Å. At a charge of 0, with one unpaired electron and 55% of the atoms' spin on one Si, it has 3 O at 1.63 Å, where B had 3 O at 1.37 Å, and lies 0.7 Å off the site. At a charge of −1, it has 3 O at 1.72 Å, where B had 3 O at 1.37 Å, and lies 0.9 Å off the site.", "At a charge of −1, DD-RSH-CAM leaves a force of 1.2 eV/Å, net of any in the perfect cell, on an atom, so that state might gain up to some tenths of an eV by relaxing."]}, "run_times": {"this_property": ["Our DFT code, r²SCAN DFPT permittivity and Born charges with their ground state (12 atoms, 64 k-points, further k-points of its own for the field's response): 9 s on 16 vCPUs (AMD EPYC).", "Our DFT code, RPA@r²SCAN dielectric matrix at one q-point with its ground state (12 atoms, 4 k-points, 745 empty bands, 150 eV screening cutoff): 13 s on 16 vCPUs (AMD EPYC).", "Our DFT code, DD-RSH-CAM single point (12 atoms, 32 k-points): 20 s on 16 vCPUs (AMD EPYC).", "Our DFT code, DD-RSH-CAM's screened stand-in single point with band energies (12 atoms, 32 k-points, bands at 1 k-point): 25 s on 16 vCPUs (AMD EPYC).", "Our DFT code, r²SCAN single point (12 atoms, 64 k-points): 7 s on 4 vCPUs (AMD EPYC).", "Our DFT code, HSE06 single point with band energies (12 atoms, 32 k-points, bands at 1 k-point): 22 s on 16 vCPUs (AMD EPYC).", "Our DFT code, r²SCAN single point with band energies (12 atoms, 108 k-points, bands at 4 k-points): 10 s on 4 vCPUs (AMD EPYC).", "Our DFT code, r²SCAN DFPT Γ-point phonons, permittivity and Born charges with their ground state (12 atoms, 64 k-points, further k-points of its own for the field's response): 19 s on 16 vCPUs (AMD EPYC).", "pydefect, finite-size charge corrections, 11 runs: 2 to 3 s each on 4 vCPUs (AMD EPYC), summing to 28 s.", "Its runs, timed or not, include those on the perfect crystal, and the semilocal search for the defect's structures."]}}